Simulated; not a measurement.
{"formula": "HfTiIr2", "space_group": "P4/mmm", "property": "relaxed structure and formation energy", "method": {"name": "r²SCAN", "program": "dft", "known_error": "On alloys and other crystals with few anions or none in our tests, it missed measured formation enthalpies by 0.05 eV per atom and volumes by 1.5% on average. Its competing phases and elements may have used any of our builds. Put on one zero, their energies agreed within 0.13 meV per atom in nine of ten, but about one magnetic run in fifty ended in another state."}, "notes": ["A learned potential took the relaxation's first steps, and DFT finished it. No distortion of lower symmetry was looked for, except any that an order of spins or orbitals brings, so the crystal may be unstable against one.", "The values with spin–orbit coupling rest on a further run, with no atom moved. All the others leave it out.", "The hull is built from a list of measured and predicted phases of these elements, in the same method. Most of those were relaxed by a learned potential and then loosely by DFT, which in a few left the potential's cell as it was.", "In our tests the cohesive energies of 22 transition metals missed by 0.4 eV per atom on average, and a compound carries its elements' errors in proportion.", "The states at the Fermi level are averaged over about 0.1 eV.", "The formation energy is relative to hcp Hf, ω-Ti (lower in r²SCAN than its usual form) and fcc Ir.", "Our list of phases has no other structure of this formula, so none was compared."], "values": {"formation_energy_eV_per_atom": -0.926, "energy_above_hull_meV_per_atom": 94, "cohesive_energy_eV_per_atom": 7.25, "band_gap_eV": 0.0, "states_at_fermi_level_per_eV_per_atom": 0.88, "unenhanced_sommerfeld_coefficient_mJ_per_K2_per_mol_of_atoms": 2.06, "density_g_per_cm3": 15.74, "volume_Å3_per_atom": 16.1, "magnetic_order": "none", "formation_energy_with_spin_orbit_eV_per_atom": -0.925, "band_gap_with_spin_orbit_eV": 0.0, "states_at_fermi_level_with_spin_orbit_per_eV_per_atom": 0.82, "dimensions_of_bonding": 3, "is_polar": false, "nearest_neighbours_Å": {"Hf–Ir": 2.78, "Ti–Ir": 2.78}, "neighbours": {"Hf": "8 Ir at 2.78 Å and 4 Ti at 3.00 Å [cuboctahedron]", "Ti": "8 Ir at 2.78 Å and 4 Hf at 3.00 Å [cuboctahedron]", "Ir": "4 Hf at 2.78 Å, 4 Ti at 2.78 Å and 4 Ir at 3.00 Å [cuboctahedron]"}, "shortest_distances_of_other_pairs_Å": {"Hf–Hf": 3.58, "Ti–Ti": 3.58}, "lowest_mixture_of_other_formulas": [{"formula": "Hf2TiIr3", "space_group": "Immm", "share_of_atoms": 0.75, "formation_energy_eV_per_atom": -1.041, "structure_is_by_analogy": true}, {"formula": "TiIr", "space_group": "Cmmm", "share_of_atoms": 0.25, "formation_energy_eV_per_atom": -0.957, "structure_is_from": "OQMD"}], "energy_above_that_mixture_meV_per_atom": 94}, "structure": {"cell": {"a": 4.244, "c": 3.577}, "sites": [["Hf", "1a", 0, 0, 0], ["Ti", "1c", 0.5, 0.5, 0], ["Ir", "2e", 0, 0.5, 0.5]], "relaxed_in": "r²SCAN", "before_relaxation": {"source": "a calculated one from the Alexandria database", "space_group": "P4/mmm", "cell": {"a": 4.271, "c": 3.577}, "sites": [["Hf", "1a", 0, 0, 0], ["Ti", "1c", 0.5, 0.5, 0], ["Ir", "2e", 0, 0.5, 0.5]]}}, "notes_on_the_results": {"notes": ["No lower state came from starting with parallel or opposed spins."]}, "run_times": {"relaxation_and_ground_state": ["The learned potential PET-MAD, first guess at the structure, which DFT may not use (4 atoms): 10 s on 4 vCPUs (AMD EPYC).", "r²SCAN single point, 18 runs: from 6 s (4 atoms, 490 k-points, light settings) to 37 s (8 atoms, 250 k-points, spin-polarised, light settings) on 4 vCPUs (Intel Xeon), summing to 4.8 min.", "r²SCAN relaxation (4 atoms, 588 k-points, 5 steps): 14 s on 4 vCPUs (Intel Xeon).", "r²SCAN relaxation (4 atoms, 3,146 k-points, 4 steps): 7 s on 16 vCPUs (AMD EPYC).", "r²SCAN single point with band energies (4 atoms, 686 k-points, bands at 312 k-points): 21 s on 4 vCPUs (Intel Xeon).", "r²SCAN single point with density of states (4 atoms, 2,304 k-points): 21 s on 4 vCPUs (Intel Xeon).", "r²SCAN+SOC single point with density of states (4 atoms, 2,304 k-points): 15 s on 16 vCPUs (AMD EPYC).", "Together these used 30 vCPU-minutes."]}}